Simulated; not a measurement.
{"formula": "NaLiHSiB3O8", "space_group": "P2_1/c", "property": "the elastic constants, and the bulk, shear and Young's moduli", "method": {"name": "small strains, starting from the crystal as relaxed in optB88-vdW", "program": "VASP 6.6.1", "run_in": "optB88-vdW", "as_run": ["VASP strained the relaxed crystal, in optB88-vdW."], "in_general": "The cell is strained slightly along each independent direction, its atoms are relaxed, and the elastic constants are read from the stresses, in the ground state's own method and magnetic order. The moduli are Hill's means for a dense polycrystal at 0 K. They say how a perfect crystal gives at first, and nothing of when it yields or breaks. Our DFT code, VASP or ABINIT gives the forces and stresses, and our own scripts fit the constants to them. Outside our DFT code they also relax the atoms, and they correct VASP's stress for its cutoff."}, "notes": ["VASP strained the relaxed crystal, in optB88-vdW."], "values": {"bulk_modulus_in_GPa": 59, "shear_modulus_in_GPa": 37, "Young's_modulus_in_GPa": 92}, "structure": {"cell": {"a": 6.753, "b": 13.845, "c": 7.675, "beta": 124.05}, "sites": [["Na", "4e", 0.032, 0.0083, 0.2448], ["Li", "4e", 0.4579, 0.198, 0.1316], ["H", "4e", 0.3094, 0.6156, 0.0476], ["Si", "4e", 0.0433, 0.7477, 0.7053], ["B", "4e", 0.2326, 0.1505, 0.6867], ["B", "4e", 0.3185, 0.6494, 0.5805], ["B", "4e", 0.464, 0.0045, 0.7136], ["O", "4e", 0.0262, 0.1525, 0.7091], ["O", "4e", 0.1228, 0.6572, 0.357], ["O", "4e", 0.1884, 0.2226, 0.5255], ["O", "4e", 0.2474, 0.0505, 0.6185], ["O", "4e", 0.2773, 0.7163, 0.7074], ["O", "4e", 0.3176, 0.5456, 0.6445], ["O", "4e", 0.4529, 0.1716, 0.8867], ["O", "4e", 0.4682, 0.592, 0.1609]], "relaxed_in": "optB88-vdW", "starting_structure": "a measured one from the Crystallography Open Database"}, "notes_on_the_results": {"notes": ["Elastic constants in GPa (atoms relaxed under strains of about 1%, x along a and y in the plane of a and b): C₁₁ = 126, C₁₂ = 31.2, C₁₃ = 15.2, C₂₂ = 107, C₂₃ = 43.1, C₃₃ = 130, C₄₄ = 34.5, C₅₅ = 41.9, C₆₆ = 29.9, C₁₅ = 5.0, C₂₅ = 3.3, C₃₅ = 17.0, C₄₆ = 12.7.", "A polycrystal, by Hill's mean: bulk modulus 59.4 GPa, shear modulus 36.8 GPa, Young's modulus 91.5 GPa, Poisson's ratio 0.24."]}, "run_times": {"this_calculation": ["The learned potential PET-OMat, finite-difference Hessian to precondition DFT's relaxation, 9 runs (60 atoms): 19 to 58 s each on 4 vCPUs (AMD EPYC), summing to 5.5 min.", "VASP, optB88-vdW relaxation in a fixed cell for the elastic constants, 9 runs (60 atoms, 40 k-points): from 15 min (2 steps) to 37 min (5 steps) on 32 vCPUs, summing to 4.2 h.", "Together these used 134 vCPU-hours."]}}